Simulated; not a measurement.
{"formula": "Th3P4", "space_group": "I-43d", "property": "electric field gradients and quadrupole couplings", "method": {"name": "r²SCAN", "program": "dft", "known_error": "In our tests on 74 crystals, 83 quadrupole couplings of various elements lay typically 10% from the measured ones, and within 25% four times in five, though small ones can be far off."}, "notes": ["The gradients are for atoms at rest. Vzz is the tensor's principal value of largest size. A coupling is the size of eQVzz/h, for the isotope's tabulated quadrupole moment Q (Stone, IAEA, INDC(NDS)-0833, 2021).", "Spin–orbit coupling is left out, which can move the gradients at and beside Th. In our tests it moved some heavy elements' by next to nothing, and Bi's in Bi₂Se₃ by over half.", "We haven't compared a gradient at Th with measurement, so the known error doesn't cover it.", "The remaining notes are on the crystal's structure and ground state.", "With spin–orbit coupling a gap in r²SCAN is usually too narrow, so it needn't be nearer the real one than the gap without."], "values": {"sites": {"Th": {"Vzz_1e21_V_per_m2": 3.03, "asymmetry": 0.0, "Vzz_axis": "along ⟨100⟩", "isotope": "229Th", "quadrupole_coupling_size_MHz": 228, "highest_NQR_line_MHz": 68.3}, "P": {"Vzz_1e21_V_per_m2": -0.4, "asymmetry": 0.0}}}, "structure": {"cell": {"a": 8.674}, "sites": [["Th", "12a", 0.375, 0, 0.25], ["P", "16c", 0.078, 0.078, 0.078]], "relaxed_in": "r²SCAN", "starting_structure": "a measured one from the Crystallography Open Database"}, "ground_state": {"method": "r²SCAN", "program": "dft", "energy_above_hull_meV_per_atom": 0, "magnetic_order": "none"}, "notes_on_the_results": {"notes": ["Among the atoms of Th, Vzz lies along 3 different directions.", "The remaining notes are on the crystal's structure and ground state.", "At its size, the gap in r²SCAN is typically 20 to 40% too narrow, by our tests, and can be under half the real one."]}, "run_times": {"this_property": ["r²SCAN single point with electric field gradients (14 atoms, 5×5×5 k-mesh): 11 s on 4 vCPUs (AMD EPYC)."]}}